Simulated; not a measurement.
{"material": "amorphous Ti₅₄Nb₂₆Bi₂₀ oxide", "nominal_atomic_percent": {"Bi": 6.6, "Nb": 8.58, "O": 67.0, "Ti": 17.82}, "how_its_cells_were_made": "The learned potential PET-MAD-S 1.6 cooled 6 melts of about 101 atoms (starting temperature 3400 to 3700 K) at 76 to 81 K/ps, with its pressure corrected to DFT's, to 45% of their starting temperature, and then to 300 K in a few ps. VASP, in r²SCAN+rVV10 without spin, then relaxed each glass's atoms and volume at 0 K. Springs kept the hot anions from pairing. So fast a quench leaves more disorder than a real glass has, and the composition may really crystallise or unmix.", "cell": "Number 1 of 6. One cell's values scatter about the glass's.", "atoms_in_the_cell": {"Bi": 7, "Nb": 9, "O": 69, "Ti": 18}, "structure": {"method": "A learned potential's quench, last relaxed in r²SCAN+rVV10 by our DFT code.", "cubic_cell_side_angstrom": 11.017, "positions_angstrom": {"Bi": [[3.08, 4.73, 8.97], [9.39, 6.45, 10.48], [0.82, 7.24, 7.21], [9.3, 1.04, 9.02], [0.71, 3.27, 0.79], [8.25, 3.13, 2.08], [6.15, 5.84, 1.03]], "Nb": [[5.27, 4.09, 4.09], [10.02, 0.16, 1.12], [1.06, 9.66, 10.06], [4.0, 0.17, 6.1], [6.44, 7.63, 4.64], [4.09, 2.16, 1.3], [2.05, 3.19, 5.32], [7.05, 1.65, 5.87], [10.95, 4.01, 8.3]], "O": [[0.51, 2.1, 5.11], [1.46, 3.33, 9.81], [5.26, 1.57, 6.86], [10.04, 10.57, 4.77], [2.56, 0.5, 7.23], [5.73, 9.89, 9.95], [4.37, 3.56, 0.24], [6.47, 4.03, 2.59], [8.99, 2.44, 5.77], [9.73, 7.14, 8.31], [10.34, 1.83, 0.1], [10.72, 5.76, 2.11], [0.1, 2.02, 8.18], [6.74, 9.35, 3.79], [1.13, 8.15, 2.91], [0.54, 10.26, 1.29], [5.27, 7.78, 0.64], [10.2, 4.64, 6.62], [7.25, 7.87, 8.26], [0.89, 5.6, 8.8], [3.0, 6.38, 7.18], [2.62, 6.7, 4.39], [9.64, 4.1, 9.53], [8.68, 10.46, 2.33], [3.82, 4.44, 5.43], [0.53, 7.97, 10.98], [8.18, 0.35, 0.02], [5.75, 6.6, 6.34], [6.69, 3.63, 5.26], [7.95, 1.39, 3.91], [10.88, 6.51, 4.44], [4.57, 8.12, 4.83], [4.38, 0.36, 0.57], [7.31, 2.6, 7.59], [6.26, 1.46, 1.78], [9.37, 8.07, 3.1], [7.16, 7.07, 2.77], [3.67, 2.52, 8.75], [4.92, 7.22, 8.91], [2.26, 6.24, 1.54], [7.58, 0.03, 6.52], [1.86, 0.4, 9.85], [8.36, 8.14, 0.45], [6.29, 9.97, 1.53], [7.54, 8.53, 5.96], [1.88, 3.64, 7.19], [5.67, 0.73, 4.59], [3.33, 10.35, 4.6], [7.21, 5.86, 10.06], [10.32, 10.46, 10.16], [4.17, 2.97, 3.05], [9.06, 4.25, 3.82], [3.24, 1.88, 5.16], [1.36, 8.81, 5.27], [6.2, 1.79, 9.91], [7.82, 5.4, 7.33], [10.32, 1.56, 2.63], [4.83, 9.79, 7.13], [3.42, 8.89, 2.27], [9.92, 8.21, 6.03], [9.84, 10.47, 7.62], [5.36, 4.46, 8.38], [8.39, 5.34, 1.41], [5.25, 5.92, 3.88], [1.26, 8.94, 8.4], [1.59, 4.24, 3.74], [2.83, 9.02, 10.85], [2.24, 1.99, 1.34], [8.21, 6.23, 5.03]], "Ti": [[8.58, 4.38, 5.74], [9.05, 9.92, 6.2], [10.82, 8.37, 4.31], [10.01, 1.39, 4.44], [9.19, 6.11, 3.1], [1.26, 5.94, 3.2], [5.65, 8.81, 8.49], [6.38, 0.35, 0.03], [4.49, 9.33, 0.78], [8.49, 7.13, 6.96], [3.99, 6.32, 5.7], [6.33, 6.04, 8.42], [2.02, 1.65, 8.6], [5.62, 2.6, 8.42], [1.9, 7.95, 1.22], [7.83, 8.76, 2.0], [6.7, 0.18, 3.14], [2.83, 8.64, 4.08]]}}, "density": {"method": "The volume that VASP's r²SCAN+rVV10 gave after the learned potential's quench.", "known_error": "It was 4% from the measured density (root mean square) in 45 oxide glasses and dense films.", "g_per_cm3": 5.3}, "thermal_conductivity": {"method": "Calculated by the harmonic theory of Allen and Feldman, in r²SCAN+rVV10 without spin, by our plane-wave PAW DFT code. That relaxed the cell's atoms again at its volume, to 0.003 eV/Å, and found its force constants by perturbation theory, at 500 eV and Γ. They were interpolated to 4×4×4 wavevectors, with the long-ranged forces of the Born charges. A mode's diffusivity sums its couplings to the others by the heat flux, and we gave that sum's delta function a Gaussian's standard deviation of 1.1 meV, which is four spacings of the lower half of the modes. The modes have Bose–Einstein statistics, and the structure is frozen at every temperature. Anharmonicity, the long free paths of sound waves, any electrons' heat and a film's interfaces are left out.", "known_error": "It usually reads low, and it failed its check on films. For about 55 bulk oxide glasses at room temperature, it gave a median 0.8 of the measured value, and 0.65 to 1.1 for eight in ten. About a quarter of those were measured as diffusivities, which we multiplied by our own heat capacities. For 19 oxide and nitride films the median was 0.8 too, but that range was 0.5 to 1.6, and it predicted the changes between one laboratory's films no better than assuming none. In–Zn and In–Ga–Zn oxides read 0.45 to 0.75, and no oxide of Hf or Zr could be checked. Other temperatures are nearly unchecked, and the cold values can be much lower still, as Si₃N₄'s was at 100 K.", "at_300_k_w_per_m_k": 0.882, "along_x_y_and_z_at_300_k_w_per_m_k": [0.907, 0.905, 0.834], "by_temperature_w_per_m_k": {"100 K": 0.403, "150 K": 0.582, "200 K": 0.715, "250 K": 0.812, "300 K": 0.882, "400 K": 0.972, "500 K": 1.02, "600 K": 1.05}}, "dielectric_response": {"method": "Perturbation theory in r²SCAN+rVV10 by our DFT code, on a shifted 2×2×2 mesh, with the ions' part from the harmonic modes at Γ. One soft mode can dominate that part in a cell.", "known_error": "These weren't themselves checked against measurements. In 356 oxide cells both constants were a median 2% above those of a method in VASP, whose static constant erred by about 25% against measured oxides. That one was 1.6 to 1.8 times too high for five of nine films with much La or Zr, and only 0.4 to 0.6 of the four highest measured constants, those of Nb₂O₅, SrTa₂O₆, LaLuO₃ and a bismuth borate.", "electronic_dielectric_constant": 5.36, "static_dielectric_constant": 33.7, "mean_born_charges_e": {"Bi": 4.71, "Nb": 6.24, "O": -2.65, "Ti": 5.19}}, "run_times": ["r²SCAN+rVV10 relaxation, perturbation theory with a field and Allen–Feldman sums in our DFT code (103 atoms): 657 s on 16 vCPUs (AMD EPYC)."]}